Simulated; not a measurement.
{"formula": "Cs3Ce2BiTe6", "space_group": "C2/m", "property": "Bader charges", "method": {"name": "r²SCAN+rVV10, with Bader's analysis of the density", "program": "our DFT code", "known_error": "In our tests on over 100 crystals, our DFT code's and VASP's mean charges of an element differed by 0.01 e in the median, and by about 0.3 e at most, in perchlorates, where our DFT code's match a calculation with all the electrons."}, "notes": ["A Bader charge is not an oxidation state: in a salt it's usually smaller, and in an alloy it also counts how the atoms share the space.", "Our own script averages the atoms' charges, and gives any maximum of the density on a bond between two like atoms of a non-metal or metalloid to those atoms.", "The values leave out spin–orbit coupling.", "The remaining notes are on the crystal's structure and ground state.", "r²SCAN leaves the 4f electron of trivalent Ce at the Fermi level, which can make an insulator a metal. A partly filled 4f shell has several states in r²SCAN, and a calculation can end in one that is up to 0.1 eV per atom above the lowest.", "With spin–orbit coupling a gap in r²SCAN+rVV10 is usually too narrow, so it needn't be nearer the real one than the gap without.", "r²SCAN+rVV10 can choose the wrong magnetic order, or give one to a crystal that really has none."], "caution": "The crystal's structure or ground state is in some doubt; see the notes after the results.", "structure": {"cell": {"a": 8.072, "b": 13.985, "c": 9.248, "beta": 106.93}, "sites": [["Cs", "2a", 0, 0, 0], ["Cs", "4g", 0, 0.332, 0], ["Ce", "4h", 0, 0.1665, 0.5], ["Bi", "2d", 0, 0.5, 0.5], ["Te", "4i", 0.2362, 0, 0.6966], ["Te", "8j", 0.23, 0.3353, 0.6958]], "relaxed_in": "r²SCAN+rVV10", "starting_structure": "a calculated one from the Alexandria database"}, "values": {"mean_charges_e": {"Cs": 0.76, "Ce": 1.72, "Bi": 0.92, "Te": -1.1}, "mean_basin_volumes_Å3": {"Cs": 40.9, "Ce": 23.3, "Bi": 27.1, "Te": 50.3}}, "ground_state": {"method": "r²SCAN+rVV10", "program": "our DFT code", "energy_above_hull_meV_per_atom": 6, "magnetic_order": "antiferromagnetic", "kind_of_order_is_decided_in_this_method": false}, "notes_on_the_results": {"notes": ["The remaining notes are on the crystal's structure and ground state.", "The magnetic order is undecided, since the lowest states are too close to rank with confidence.", "The ground state's band edges weren't searched for again with spin–orbit coupling, so its gap with that may be too wide.", "Beside the open 4f shell of trivalent Ce, the gap in r²SCAN+rVV10 usually opens at the 4f levels, and one of this size was typically a third of HSE06's in our tests."]}, "run_times": {"this_property": ["Our DFT code, r²SCAN+rVV10 single point with Bader charges (24 atoms, 48 k-points, spin-polarised): 22 min on 32 vCPUs (Intel Xeon)."]}}